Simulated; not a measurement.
{"formula": "Zr2TiBi", "space_group": "P4/mmm", "property": "altermagnetism and spin splitting", "method": {"name": "r²SCAN", "program": "dft", "known_error": "Its classing of a given order agreed with a second analysis for all 137 antiferromagnets in our tests, so it is as sure as the calculated order and structure."}, "notes": ["In the calculated order, spins are opposed in all of the Ti–Ti pairs at 3.76 Å and in none at 5.32 Å. The real crystal's pattern can be another.", "The values leave out spin–orbit coupling.", "The remaining notes are on the crystal's structure and ground state.", "r²SCAN can give a metal moments that are too large, or that the real one lacks, and can choose the wrong order."], "values": {"is_altermagnet": false, "largest_spin_moment_within_a_sphere_μB": 1.55}, "structure": {"cell": {"a": 3.764, "c": 6.287}, "sites": [["Zr", "2g", 0, 0, 0.247], ["Ti", "1c", 0.5, 0.5, 0], ["Bi", "1d", 0.5, 0.5, 0.5]], "relaxed_in": "r²SCAN", "starting_structure": "a calculated one from the Alexandria database"}, "ground_state": {"method": "r²SCAN", "program": "dft", "energy_above_hull_meV_per_atom": 62, "magnetic_order": "antiferromagnetic"}, "notes_on_the_results": {"notes": ["It isn't an altermagnet, since a translation takes one spin's atoms to the other's, which makes the two spins' bands the same at every k-point. None of the orders that were searched is one."]}}